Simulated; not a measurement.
{"formula": "Li3Co2GaO6", "space_group": "P-3m1", "property": "relaxed structure and formation energy", "method": {"name": "r²SCAN+U (U = 2.3 eV on Co)", "program": "dft", "known_error": "On oxides and halides with a U in our tests, it missed measured formation enthalpies by 0.03 eV per atom and volumes by 1% on average. Its competing phases and elements may have used any of our builds. Put on one zero, their energies agreed within 0.13 meV per atom in nine of ten, but about one magnetic run in fifty ended in another state."}, "notes": ["A learned potential took the relaxation's first steps, and DFT finished it. No distortion of lower symmetry was looked for, except any that an order of spins or orbitals brings, so the crystal may be unstable against one.", "The hull is built from a list of measured and predicted phases of these elements, in the same method. Most of those were relaxed by a learned potential and then loosely by DFT, which in a few left the potential's cell as it was.", "The energies of the metals with a U, and of O₂, F₂ and Cl₂, each have a shift that is fitted to measured formation enthalpies.", "A label such as Li1 counts that element's sites, in the structure's order.", "The formation energy is relative to bcc Li, Co's fitted energy, α-Ga and O₂'s fitted energy.", "Our list of phases has no other structure of this formula, so none was compared.", "In a compound of low-spin Fe, Co or Ni without moments, the gap in r²SCAN+U can be too wide as well as too narrow."], "values": {"formation_energy_eV_per_atom": -1.877, "energy_above_hull_meV_per_atom": 19, "band_gap_eV": 2.91, "gap_is_direct": false, "least_direct_gap_eV": 2.99, "density_g_per_cm3": 5.12, "volume_Å3_per_atom": 8.23, "magnetic_order": "none", "dimensions_of_bonding": 3, "is_polar": false, "nearest_neighbours_Å": {"Co–O": 1.93, "Ga–O": 1.97, "Li–O": 2.1}, "neighbours": {"Li1 and Li2": "6 O at 2.10 to 2.11 Å [LiO₆ octahedron, angles 85 to 95°]", "Co": "6 O at 1.93 Å [CoO₆ octahedron, angles 85 to 95°]", "Ga": "6 O at 1.97 Å [GaO₆ octahedron]", "O1 and O2": "3 Co at 1.93 Å and 3 Li at 2.10 Å", "O3": "3 Ga at 1.97 Å and 3 Li at 2.11 Å"}, "shortest_distances_of_other_pairs_Å": {"Li–Co": 2.84, "Li–Li": 2.84, "Co–Co": 2.84, "Ga–Ga": 2.84, "Li–Ga": 2.93}, "lowest_mixture_of_other_formulas": [{"formula": "LiCoO2", "space_group": "R-3m", "share_of_atoms": 0.667, "formation_energy_eV_per_atom": -1.699, "structure_is_from": "the Materials Project"}, {"formula": "LiGaO2", "space_group": "Pna2_1", "share_of_atoms": 0.333, "formation_energy_eV_per_atom": -2.291, "structure_is_from": "the Materials Project"}], "energy_above_that_mixture_meV_per_atom": 19}, "structure": {"cell": {"a": 2.843, "c": 14.112}, "sites": [["Li", "1a", 0, 0, 0], ["Li", "2d", "1/3", "2/3", 0.3284], ["Co", "2d", "1/3", "2/3", 0.8358], ["Ga", "1b", 0, 0, 0.5], ["O", "2c", 0, 0, 0.2359], ["O", "2d", "1/3", "2/3", 0.0926], ["O", "2d", "1/3", "2/3", 0.5778]], "relaxed_in": "r²SCAN+U (U = 2.3 eV on Co)", "before_relaxation": {"source": "a calculated one, made by putting other elements into a structure from the Materials Project or the Crystallography Open Database and relaxing it with the learned potential PET-OMat", "space_group": "P-3m1", "cell": {"a": 2.872, "c": 14.227}, "sites": [["Li", "1a", 0, 0, 0], ["Li", "2d", "1/3", "2/3", 0.3272], ["Co", "2d", "1/3", "2/3", 0.8363], ["Ga", "1b", 0, 0, 0.5], ["O", "2c", 0, 0, 0.235], ["O", "2d", "1/3", "2/3", 0.0925], ["O", "2d", "1/3", "2/3", 0.5788]]}}, "notes_on_the_results": {"notes": ["Through its 6 O, Li1 shares edges with 6 Li and 6 Co, and corners with 6 Co. Through its 6 O, Li2 shares edges with 6 Li, 3 Co and 3 Ga, and corners with 3 Co and 3 Ga. Through its 6 O, Co shares edges with 6 Li and 6 Co, and corners with 6 Li. Through its 6 O, Ga shares edges with 6 Li and 6 Ga, and corners with 6 Li.", "No lower state came from starting with parallel or opposed spins.", "Occupations of the d shells' natural orbitals, out of 1 for each spin, with U = 2.3 eV on Co: Co, 1.00 × 2, 0.99, 0.33 × 2 in both spins.", "A run that starts from free atoms' orbitals, with high parallel spins, ends instead in a metal with moments of 1.9 μB. That lies 143 meV per atom above the lowest state that a search of the orbitals finds, with both on a starting guess that a learned potential had relaxed and DFT hadn't.", "The band gap is indirect, from a point near k = (0.14, 0.03, 0.03) to a point near k = (0.26, 0, 0.19). At their nearest, the two edges' k-points lie 0.30 Å⁻¹ apart. The least direct gap lies at a point near k = (0.22, 0.01, 0.25). Here k is in the reciprocal axes of the conventional cell."]}, "run_times": {"relaxation_and_ground_state": ["r²SCAN+U single point, 16 runs: from 6 s (12 atoms, 98 k-points, light settings) to 75 s (12 atoms, 128 k-points, spin-polarised) on 4 vCPUs, summing to 8.5 min.", "r²SCAN+U search for the lowest filling of the orbitals, 2 runs (12 atoms, 25 k-points, spin-polarised, light settings): 1.8 to 5.3 min each on 4 vCPUs (Intel Xeon Platinum 8488C).", "r²SCAN+U relaxation (12 atoms, 128 k-points, 5 steps): 10 s on 16 vCPUs (AMD EPYC).", "r²SCAN+U single point (12 atoms, 128 k-points, spin-polarised): 26 s on 4 vCPUs (Intel Xeon 6975P-C).", "r²SCAN+U single point with band energies, 2 runs (12 atoms, 441 k-points): 4 s (bands at 79 k-points) and 17 s (bands at 50 k-points) on 16 vCPUs.", "r²SCAN+U single point with band energies (12 atoms, 441 k-points, bands at 42 k-points): 7 s on 4 vCPUs (AMD EPYC 9R45).", "Together these used 73 vCPU-minutes."]}}